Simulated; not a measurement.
{"formula": "Sr2ZnMoO6", "space_group": "I4/m", "property": "point defect", "of": {"defect": "Mo vacancy"}, "method": {"name": "r²SCAN supercell at one k-point, searched from several starting structures in PBEsol, corrected for its size, and set against HSE06's band edges", "program": "VASP 6.6.1, with our DFT code for the band edges and the permittivity, our DFT code for the search for higher spins, and pydefect 0.10.1 for the correction"}, "notes": ["Charges from +4 to −6 were calculated, in a supercell of 60 atoms whose images lie 9.7 Å apart. There, at one mean-value k-point, away from Γ, VASP relaxed 101 defect structures with PBEsol, and then, with r²SCAN, the best at each charge that the defect held. A relaxation stops, often at its first step in the second functional, once it is predicted to gain under 4 meV more in the first or 8 meV in the second, and that gain is counted. One that runs out of steps may have up to 50 meV left. The size correction (after Kumagai and Oba) uses a static permittivity of 30 to 37 by axis.", "The remaining notes are on the crystal's structure and ground state.", "The gap in r²SCAN is typically 20 to 30% too narrow, by our tests."], "caution": "Some of these results are doubtful; see the notes after them.", "values": {"host_band_gap_eV": 3.64, "stable_charges": null, "transition_levels": [{"charges": "+4/+3", "above_valence_band_eV": null, "below_conduction_band_eV": null}, {"charges": "+3/+2", "above_valence_band_eV": null, "below_conduction_band_eV": null}, {"charges": "+2/+1", "above_valence_band_eV": null, "below_conduction_band_eV": null}, {"charges": "+1/0", "above_valence_band_eV": null, "below_conduction_band_eV": null}, {"charges": "0/-2", "above_valence_band_eV": null, "below_conduction_band_eV": null}, {"charges": "-2/-6", "above_valence_band_eV": null, "below_conduction_band_eV": null}], "formation_energy_with_fermi_level_at_valence_band_top_eV": {"+4": null, "+3": 1.35, "+2": null, "+1": 4.8, "0": null, "-2": 10.7, "-3": null, "-5": null, "-6": null}, "formation_energy_with_fermi_level_in_mid_gap_eV": null, "growth_for_these_energies": {"favours_the_defect": "most", "chemical_potentials_from_elements_at_0_K_eV": {"Mo": -7.28}, "in_equilibrium_with": ["O₂ gas at 1000 K and 1 bar", "solid Sr₃MoO₆ (structure by analogy)", "solid SrMoO₄ from the Materials Project"]}, "opposite_growth": {"chemical_potentials_from_elements_at_0_K_eV": {"Mo": -0.81}, "in_equilibrium_with": ["solid ZnO from the Materials Project", "solid Sr₃MoO₆ (structure by analogy)", "solid SrMoO₄ from the Materials Project", "solid Sr₄Zn₅₁ from the Materials Project"], "adds_to_formation_energy_eV": 6.47}, "unpaired_electrons": {"+4": 0, "+3": 1, "+2": 2, "+1": 1, "0": 0, "-2": null, "-6": null}}, "structure": {"cell": {"a": 5.562, "c": 8.019}, "sites": [["Sr", "4d", 0, 0.5, 0.25], ["Zn", "2a", 0, 0, 0], ["Mo", "2b", 0, 0, 0.5], ["O", "4e", 0, 0, 0.2607], ["O", "8h", 0.2189, 0.302, 0]], "relaxed_in": "r²SCAN", "starting_structure": "a measured one from the Crystallography Open Database"}, "ground_state": {"method": "r²SCAN", "program": "our DFT code", "energy_above_hull_meV_per_atom": 3, "magnetic_order": "none"}, "notes_on_the_results": {"notes": ["Aligned by the mean electrostatic potential, HSE06's valence-band top lies 0.89 eV below r²SCAN's, and its conduction-band bottom 0.24 eV above r²SCAN's, whose gap is 2.52 eV with the supercell's settings. Unless it is said below, a deep level stays put while those edges move, so its depth changes by that edge's shift.", "At a charge of −6, its 6 nearest O (at first 1.91 Å away) move about 0.25 Å outwards. At a charge of −2, one O atom nearby moves 1.4 Å towards the site, and then has 2 O at 1.45 to 1.49 Å. At a charge of +1, with one unpaired electron and 73% of the atoms' spin on three O, one O atom nearby moves 1.6 Å, and then has 1 O at 1.39 Å, while one other O atom moves 1.4 Å, and 5 atoms have between them formed 3 O–O bonds of 1.39 to 1.44 Å. At a charge of +3, with one unpaired electron and 94% of the atoms' spin on six O, one O atom nearby moves 1.7 Å, and then has 2 O at 1.40 Å, while 2 other O atoms move 0.9 to 1.5 Å, and 6 atoms have between them formed 4 O–O bonds of 1.40 Å. At a charge of +4, one O atom nearby moves 1.6 Å, and then has 2 O at 1.35 to 1.38 Å, while 2 other O atoms move 0.8 to 1.5 Å, and 6 atoms have between them formed 4 O–O bonds of 1.35 to 1.38 Å.", "At a charge of 0 it or the atoms near it can rearrange, but the best such structure that was found seems to miss being stable by 0.29 eV (which isn't settled) where it comes nearest: one O atom nearby moves 1.4 Å, and then has 2 O at 1.47 Å, while one other O atom moves 0.9 Å, and 5 atoms have between them formed 3 O–O bonds of 1.47 to 1.53 Å.", "These energies put the crystal 3 meV per atom above its competing phases of other formulas, which is within the functional's error, so it is taken as level with them, which narrows the chemical potentials' range or fixes them.", "Where a closed shell's last filled and first empty orbitals lay close in energy and were at least partly localised, our DFT code relaxed it in r²SCAN both without spin and as a triplet. For the charge of +2, where they lay 0.31 eV apart, the triplet was then relaxed in VASP too, and there it lies 0.33 eV lower than the closed shell, and so takes its place. No state with opposed spins and no net moment was sought.", "At a charge of −4 or above, the vacancy's holes can bond the anions around it in many ways. So further starting structures brought those anions together, or moved one towards the empty site. The most promising new structures, if any, were also relaxed in r²SCAN, and count where it finds them clearly lower. A still lower one isn't ruled out. At a charge of −6 the correction for the cell's size is 4.5 eV. It takes the charge as a point, and hasn't been tested here at so high a charge, so what rests on that state is less sure than usual.", "This method gives each carrier all of its band edge's move from r²SCAN to HSE06, or none of it, though a carrier may really take a part. Carriers that several atoms near the defect share are given none, which may leave the calculated state too low at a charge of +4, +3, +2, −1 and −4. So the energy at a charge of +4, −1 or −4 turns on that, and isn't settled. That leaves the list of stable charges and the level (+4/+3) unsettled.", "The state at a charge of +2 came out unstable beside a stable one with an odd electron, from whose structure it wasn't started. So a lower form or spin of it may have been missed, and its energy and levels aren't settled. The closed shell at a charge of 0 came out unstable beside a stable open one, from whose structure it wasn't started. So a lower form or spin of it may have been missed, and its energy and levels aren't settled. That charge may be the lowest in mid-gap, so the energy there isn't settled. With the Fermi level at the conduction-band bottom, Zn on Mo's site and a distant vacancy of Zn together seem to cost less, so there this vacancy may turn into such a pair.", "O₂ is taken as no richer than at 1000 K and 1 bar, and all else is at 0 K. With the Fermi level near enough to the conduction-band bottom its energy is below zero, so it would form until it had pushed the Fermi level back.", "The size correction reaches 4.5 eV, so the energy at a charge of −3, −5 and −6 is less sure. Its structure at a charge of +2 isn't described here, and may differ by bonds that are broken or made. Only the nearest neighbours are listed, so longer bonds may be left out. In such a compound of Mo, HSE06's gap may be too wide as well as too narrow, and the levels' depths err with it. The edges' error also passes into the formation energies of charged states, and of those with a shallow or localised carrier.", "Separate calculations, on this crystal or similar ones, suggest that, at a charge of −2, −3, −4, −5 or −6, the vacancy may have a lower structure than this search found, in which an atom of another element has left its own site for the empty one. So the values that this is estimated to change most aren't given, and others may be off by some tenths of an eV. The other values and notes are for the structures that were found, which may persist behind a barrier that wasn't calculated."], "on_the_method": {"known_error": "This sort of defect wasn't checked systematically, but donors' levels deeper than 0.1 eV were 0.4 eV from measured ones on average, and anion vacancies' 0.6 eV; formation energies were 0.5 eV off for Schottky and Frenkel pairs, nearly all in halides, and a like calculation of neutral oxygen vacancies was 0.8 eV off."}}, "run_times": {"this_property": ["Our DFT code, r²SCAN single point (10 atoms, 4×4×4 k-mesh): 12 s on 4 vCPUs (AMD EPYC 7R43).", "Our DFT code, HSE06 single point with band energies (10 atoms, 4×4×4 k-mesh, bands at 4 k-points): 35 s on 16 vCPUs (AMD EPYC).", "Our DFT code, r²SCAN single point with band energies (10 atoms, 6×6×6 k-mesh, bands at 4 k-points): 8 s on 4 vCPUs (AMD EPYC).", "Our DFT code, r²SCAN DFPT Γ-point phonons, permittivity and Born charges with their ground state (10 atoms, 5×5×5 k-mesh, further k-points of its own for the field's response): 21 s on 16 vCPUs (AMD EPYC).", "pydefect, finite-size charge corrections, 120 runs: 2 to 5 s each on 4 vCPUs (AMD EPYC), summing to 4.7 min.", "Our DFT code, r²SCAN relaxation of a supercell's atoms, to compare its spins, 2 runs (59 atoms, 1 k-point): 54 s (3 steps) and 4.0 min (spin-polarised, 8 steps) on 4 vCPUs (Intel Xeon).", "Its runs, timed or not, include those on the perfect crystal, and any on an element, but not those behind its hull of competing phases."]}}